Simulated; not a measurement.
{"formula": "YbF3", "space_group": "Pnma", "property": "a calculation that gave no result", "of": {"calculation": "the dielectric response"}, "method": {"name": "the dielectric response, for the crystal as relaxed in r²SCAN", "program": "dft"}, "notes": ["Perturbation theory here doesn't take r²SCAN with spin. So this calculation moves atoms for the vibrations and the Born charges, and takes the electronic permittivity from HSE06, or failing that from PBEsol. It also repeats the whole in PBEsol, for comparison.", "The remaining notes are on the crystal's structure and ground state.", "r²SCAN binds trivalent Yb too weakly, by about 0.6 eV for each Yb atom beyond its usual error, and divalent YbCl₂ by 0.4, in our tests against measurement. It also puts Yb's filled 4f levels too high, which narrows the gap of a compound of divalent Yb or closes it.", "Beside the open 4f shell of trivalent Ce, Eu or Yb, the gap in r²SCAN usually opens at the 4f levels, and was 4 to 8 times too narrow in our tests on five oxides.", "With spin–orbit coupling a gap in r²SCAN is usually too narrow, so it needn't be nearer the real one than the gap without.", "r²SCAN can choose the wrong magnetic order, or give one to a crystal that really has none."], "structure": {"cell": {"a": 6.062, "b": 6.785, "c": 4.598}, "sites": [["Yb", "4c", 0.1337, 0.25, 0.0445], ["F", "4c", 0.4697, 0.25, 0.8806], ["F", "8d", 0.1639, 0.5632, 0.8544]], "relaxed_in": "r²SCAN", "starting_structure": "a measured one from the Crystallography Open Database"}, "ground_state": {"method": "r²SCAN", "program": "dft", "energy_above_hull_meV_per_atom": 0, "magnetic_order": "ferromagnetic"}, "notes_on_the_results": {"notes": ["The electrons, or their response, did not reach self-consistency."]}, "run_times": {"this_calculation": ["r²SCAN finite-difference Γ-point phonons with their ground state, with its SCF unconverged, 2 runs (16 atoms, 120 k-points, spin-polarised): 4.3 to 7.2 min each on 16 vCPUs (AMD EPYC)."]}}